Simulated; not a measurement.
{"formula": "Na3AlF7", "space_group": "P-1", "property": "effective masses", "method": {"name": "r²SCAN without spin–orbit coupling or phonons, as the bare bands' conductivity masses, averaged over each edge's carriers at 300 K", "program": "The DFT code and BoltzTraP2 26.3.1"}, "notes": ["A carrier's mass is the harmonic mean over directions.", "The distance to the next band is the least at one k-point, among the states within 0.1 eV of the edge.", "A density-of-states mass is that of one band with both spins which would hold as many carriers.", "The moments are held in their order, which a real crystal may have lost at 300 K. Another order, even of nearly the same energy, can halve or double a heavy mass.", "Values are capped at 50 mₑ. A heavier mass is only rough, and the interpolation's noise can make it far too light.", "Coordinates of k are in the reciprocal axes of the conventional cell.", "The remaining notes are on the crystal's structure and ground state.", "Where the moments lie on non-metals, the gap in r²SCAN can be far narrower than a hybrid functional's.", "r²SCAN can choose the wrong magnetic order, or give one to a crystal that really has none."], "caution": "Some of these results are doubtful; see the notes after them.", "structure": {"cell": {"a": 5.323, "b": 5.478, "c": 5.567, "alpha": 90.11, "beta": 115.91, "gamma": 114.7}, "sites": [["Na", "1a", 0, 0, 0], ["Na", "2i", 0.4712, 0.685, 0.2551], ["Al", "1g", 0, 0.5, 0.5], ["F", "1d", 0.5, 0, 0], ["F", "2i", 0.1326, 0.3185, 0.3545], ["F", "2i", 0.1428, 0.3801, 0.8141], ["F", "2i", 0.3883, 0.7957, 0.6231]], "relaxed_in": "r²SCAN", "starting_structure": "a calculated one from the Alexandria database"}, "values": {"electron_mass_mₑ": 34, "electron_masses_by_direction_mₑ": {"along [111]": 12, "at 8° from a": "over 50", "at 5° from [01−1]": "over 50"}, "electron_density_of_states_mass_mₑ": 19, "effective_density_of_conduction_states_at_300_K_per_cm3": 2.1e+21, "conduction_bottom_at": "near k = (−0.13, 0.22, 0.32)", "distance_to_the_next_conduction_band_of_its_spin_eV": "over 5", "distance_to_the_conduction_bottom_of_the_other_spin_eV": "over 5", "hole_mass_mₑ": 9.9, "hole_masses_by_direction_mₑ": {"at 5° from [111]": 4.5, "at 11° from [01−1]": 18, "at 15° from a": 38}, "hole_density_of_states_mass_mₑ": 14, "effective_density_of_valence_states_at_300_K_per_cm3": 1.3e+21, "valence_top_at": "near k = (−0.69, 0.23, 0.32)", "distance_to_the_next_valence_band_of_its_spin_eV": 0.0, "distance_to_the_valence_top_of_the_other_spin_eV": 0.01}, "ground_state": {"method": "r²SCAN", "program": "dft", "energy_above_hull_meV_per_atom": 57, "magnetic_order": "ferromagnetic", "kind_of_order_is_decided_in_this_method": false}, "notes_on_the_results": {"notes": ["Electrons, whose edge lies at a point near k = (−0.13, 0.22, 0.32): 12.3 mₑ along [111], 190 at 8° from a and 340 at 5° from [01−1], with a harmonic mean of 33.6. Their density-of-states mass, that of one band with both spins which would hold as many carriers as all their valleys do, is 18.9 mₑ. At the edge's own wavevector, the next band of its spin lies 7.10 eV higher. Among the states within 0.1 eV of the edge, that vertical distance falls to about 5.90 eV. The other spin's edge lies about 5.93 eV higher.", "HSE06 puts the conduction bottom at zone-boundary point k = (0, 0, 0.5), so the electrons' masses may differ from these.", "HSE06 puts the valence top at Γ, so the holes' masses may differ from these.", "The gap of these bands, 1.99 eV, is well under HSE06's, 3.38, so their edges may be other states than the real ones, or have other shapes.", "The remaining notes are on the crystal's structure and ground state.", "The crystal's relaxation moved far from the starting structure.", "The crystal's relaxation began in space group P1 with 11 atoms in the primitive cell, and ended within 0.03 Å of the higher symmetry of space group P-1.", "The magnetic order is undecided, since the lowest states are too close to rank with confidence.", "The gap depends on the order: in r²SCAN and on the same k-points, another state, with opposed spins and no net moment, has a gap that is 0.05 eV wider."], "on_the_method": {"known_error": "We have no test on magnets or on bands as narrow as its electrons' and holes', whose masses depend strongly on the functional, and whose real carriers often hop as small polarons."}}, "run_times": {"this_property": ["r²SCAN single point with band energies, 6 runs (11 atoms, 392 k-points, spin-polarised): from 23 s (bands at 2 k-points) to 55 s (bands at 320 k-points) on 16 vCPUs (Intel Xeon), summing to 4.5 min.", "BoltzTraP2, band interpolation and Boltzmann transport (11 atoms, 12 bands, 730 irreducible k-points): 16 s on 4 vCPUs (AMD EPYC).", "Together these used 73 vCPU-minutes."]}}